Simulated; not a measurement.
{"material": "amorphous HfZnO₃ on GaN", "family": "amorphous insulators on GaN and silicon carbide", "design": {"channel": "GaN", "host": "Zn", "guest": "Hf", "share": 0.5, "nitrogen": 0}, "what": "one periodic stack of amorphous HfZnO₃ and GaN(0001), with two interfaces", "formula": "Ga120Hf24Zn24H18N120O81", "method": "Quenched from the melt with the learned potential PET-MAD, and partly relaxed in r²SCAN with the channel's inner planes held. The barriers use this stack's line-up, HSE06 edges for the channel, and dielectric-dependent PBE0 edges for the vibrating glass. The channel is two mirrored halves, whose backs are capped with hydrogen and face each other across a gap.", "check_against_measurements": {"summary": "Barriers for holes were compared with 18 photoemission values from three groups, mostly of simple oxides on GaN. A change of insulator within one group's values was 0.63 eV off, against 1.03 eV for predicting no change, but among the metal oxides alone it was hardly better than predicting no change. Barriers for electrons failed the same check (1.6 eV off, no better than no change), and oxynitrides, the interface's own dipole and the other properties are unchecked.", "properties": {"barrier for holes": {"bar": "missed, with an error in a change of 0.63 eV, where 0.5 was allowed and predicting no change gives 1.03", "least_change_taken_as_resolved": "0.65 eV"}}, "failed": {"barrier for electrons": "an error in a change of 1.63 eV, against a bar of 0.50 and 1.60 for predicting no change"}}, "known_limit": "Against 12 measured cases on GaN and SiC, ten of this method's conduction edges were within about 0.8 eV, as often high as low. MgO's was about 3 eV too low, and that of an oxide of Al and Ti 1.5 eV too high. So a change in the barrier for electrons between insulators was no better than predicting none.", "caveats": ["By our own rule, a cell is partly crystallised if its cations' strongest Bragg peak is over half a perfect crystal's. Glassy ones have 0.15 to 0.4 of it, and some lie between.", "The hybrid's gaps of these glasses can miss those of real films by about 2 eV either way. Silica's is 9.9 eV against a measured 8.9 (Afanas'ev and Stesmans, 2000), and MgO's barriers on GaN are 2.3 eV for holes and 0.1 for electrons, against a measured 1.2 and 2.8 (Supardan and colleagues, 2019)."], "against_photoemission": "This very pair wasn't compared. In the check's HfO₂ on GaN, the barrier for holes is 0.31 eV above the median of 2 series of measurements (whose values span 1.3 eV). In the check's ZnO on GaN, the barrier for holes is 0.71 eV below one group's measured value. This design may miss by another amount.", "quench_ps": 13.8, "partly_crystallised": false, "strongest_bragg_peak_of_the_cations": 0.212, "barriers_ev": {"electrons": 1.08, "holes": 0.777}, "r2scan_gap_at_one_k_point_ev": 2.27, "largest_force_left_ev_angstrom": 0.121, "structure_from_learned_potential": {"lattice_angstrom": [[9.567, 5.524, 0.0], [-9.567, 5.524, 0.0], [0.0, 0.0, 46.307]], "sites_fractional": [["Ga", 0.0016, 0.501, 0.605], ["Ga", 0.1661, 0.8311, 0.6051], ["Ga", 0.0014, 0.9992, 0.6055], ["Ga", 0.1626, 0.3329, 0.6042], ["Ga", 0.3342, 0.6711, 0.6042], ["Ga", 0.3336, 0.1635, 0.6066], ["Ga", 0.5008, 0.4997, 0.5984], ["Ga", 0.6673, 0.8344, 0.6051], ["Ga", 0.4993, 0.9987, 0.6072], ["Ga", 0.6706, 0.334, 0.6062], ["Ga", 0.8395, 0.6705, 0.6072], ["Ga", 0.8306, 0.1646, 0.6072], ["N", 0.1664, 0.666, 0.5906], ["N", 0.3341, 0.9994, 0.5923], ["N", 0.1686, 0.1671, 0.5921], ["N", 0.3332, 0.5007, 0.592], ["N", 0.5023, 0.8354, 0.5914], ["N", 0.5, 0.3314, 0.5925], ["N", 0.6693, 0.6668, 0.5923], ["N", 0.8357, 0.0012, 0.5923], ["N", 0.6655, 0.1647, 0.5924], ["N", 0.8345, 0.5024, 0.592], ["N", 0.0014, 0.8352, 0.5914], ["N", 0.9955, 0.3308, 0.5916], ["Ga", 0.166, 0.6666, 0.5492], ["Ga", 0.3337, 0.9996, 0.5501], ["Ga", 0.1668, 0.166, 0.5499], ["Ga", 0.3317, 0.5002, 0.5488], ["Ga", 0.5006, 0.8345, 0.5497], ["Ga", 0.5001, 0.3309, 0.5493], ["Ga", 0.6695, 0.6688, 0.5492], ["Ga", 0.8343, 0.0012, 0.55], ["Ga", 0.6666, 0.1658, 0.5503], ["Ga", 0.8337, 0.5006, 0.5501], ["Ga", 0.0003, 0.8336, 0.5497], ["Ga", 0.9982, 0.3326, 0.5497], ["N", 0.0, 0.5, 0.536], ["N", 0.1667, 0.8333, 0.536], ["N", 0.0, 0.0, 0.536], ["N", 0.1667, 0.3333, 0.536], ["N", 0.3333, 0.6667, 0.536], ["N", 0.3333, 0.1667, 0.536], ["N", 0.5, 0.5, 0.536], ["N", 0.6667, 0.8333, 0.536], ["N", 0.5, 0.0, 0.536], ["N", 0.6667, 0.3333, 0.536], ["N", 0.8333, 0.6667, 0.536], ["N", 0.8333, 0.1667, 0.536], ["Ga", 0.0, 0.5, 0.4937], ["Ga", 0.1667, 0.8333, 0.4937], ["Ga", 0.0, 0.0, 0.4937], ["Ga", 0.1667, 0.3333, 0.4937], ["Ga", 0.3333, 0.6667, 0.4937], ["Ga", 0.3333, 0.1667, 0.4937], ["Ga", 0.5, 0.5, 0.4937], ["Ga", 0.6667, 0.8333, 0.4937], ["Ga", 0.5, 0.0, 0.4937], ["Ga", 0.6667, 0.3333, 0.4937], ["Ga", 0.8333, 0.6667, 0.4937], ["Ga", 0.8333, 0.1667, 0.4937], ["N", 0.1667, 0.6667, 0.4799], ["N", 0.3333, 1.0, 0.4799], ["N", 0.1667, 0.1667, 0.4799], ["N", 0.3333, 0.5, 0.4799], ["N", 0.5, 0.8333, 0.4799], ["N", 0.5, 0.3333, 0.4799], ["N", 0.6667, 0.6667, 0.4799], ["N", 0.8333, 1.0, 0.4799], ["N", 0.6667, 0.1667, 0.4799], ["N", 0.8333, 0.5, 0.4799], ["N", 0.0, 0.8333, 0.4799], ["N", 1.0, 0.3333, 0.4799], ["Ga", 0.1667, 0.6667, 0.4377], ["Ga", 0.3333, 1.0, 0.4377], ["Ga", 0.1667, 0.1667, 0.4377], ["Ga", 0.3333, 0.5, 0.4377], ["Ga", 0.5, 0.8333, 0.4377], ["Ga", 0.5, 0.3333, 0.4377], ["Ga", 0.6667, 0.6667, 0.4377], ["Ga", 0.8333, 1.0, 0.4377], ["Ga", 0.6667, 0.1667, 0.4377], ["Ga", 0.8333, 0.5, 0.4377], ["Ga", 0.0, 0.8333, 0.4377], ["Ga", 1.0, 0.3333, 0.4377], ["N", 0.0, 0.5, 0.4238], ["N", 0.1667, 0.8333, 0.4238], ["N", 0.0, 0.0, 0.4238], ["N", 0.1667, 0.3333, 0.4238], ["N", 0.3333, 0.6667, 0.4238], ["N", 0.3333, 0.1667, 0.4238], ["N", 0.5, 0.5, 0.4238], ["N", 0.6667, 0.8333, 0.4238], ["N", 0.5, 0.0, 0.4238], ["N", 0.6667, 0.3333, 0.4238], ["N", 0.8333, 0.6667, 0.4238], ["N", 0.8333, 0.1667, 0.4238], ["Ga", 0.0, 0.5, 0.3816], ["Ga", 0.1667, 0.8333, 0.3816], ["Ga", 0.0, 0.0, 0.3816], ["Ga", 0.1667, 0.3333, 0.3816], ["Ga", 0.3333, 0.6667, 0.3816], ["Ga", 0.3333, 0.1667, 0.3816], ["Ga", 0.5, 0.5, 0.3816], ["Ga", 0.6667, 0.8333, 0.3816], ["Ga", 0.5, 0.0, 0.3816], ["Ga", 0.6667, 0.3333, 0.3816], ["Ga", 0.8333, 0.6667, 0.3816], ["Ga", 0.8333, 0.1667, 0.3816], ["N", 0.1667, 0.6667, 0.3677], ["N", 0.3333, 1.0, 0.3677], ["N", 0.1667, 0.1667, 0.3677], ["N", 0.3333, 0.5, 0.3677], ["N", 0.5, 0.8333, 0.3677], ["N", 0.5, 0.3333, 0.3677], ["N", 0.6667, 0.6667, 0.3677], ["N", 0.8333, 1.0, 0.3677], ["N", 0.6667, 0.1667, 0.3677], ["N", 0.8333, 0.5, 0.3677], ["N", 0.0, 0.8333, 0.3677], ["N", 1.0, 0.3333, 0.3677], ["H", 0.3333, 1.0, 0.3457], ["H", 0.1667, 0.1667, 0.3457], ["H", 0.3333, 0.5, 0.3457], ["H", 0.5, 0.8333, 0.3457], ["H", 0.6667, 0.6667, 0.3457], ["H", 0.6667, 0.1667, 0.3457], ["H", 0.8333, 0.5, 0.3457], ["H", 0.0, 0.8333, 0.3457], ["H", 1.0, 0.3333, 0.3457], ["Ga", 0.0017, 0.4984, 0.0001], ["Ga", 0.1615, 0.8303, 0.0018], ["Ga", 0.0022, 0.0058, 0.9998], ["Ga", 0.1686, 0.3339, 0.0004], ["Ga", 0.3379, 0.6738, 0.0013], ["Ga", 0.3322, 0.1684, 0.999], ["Ga", 0.4977, 0.5054, 0.9987], ["Ga", 0.6712, 0.8385, 0.0004], ["Ga", 0.4995, 0.0031, 0.0017], ["Ga", 0.6654, 0.3362, 0.9995], ["Ga", 0.8319, 0.6688, 0.0001], ["Ga", 0.8275, 0.1667, 0.0008], ["N", 0.1663, 0.6658, 0.0145], ["N", 0.3297, 0.0005, 0.014], ["N", 0.1686, 0.169, 0.0142], ["N", 0.3322, 0.5024, 0.0141], ["N", 0.5044, 0.8394, 0.0145], ["N", 0.498, 0.3364, 0.0126], ["N", 0.6662, 0.6681, 0.0141], ["N", 0.8359, 0.0053, 0.0141], ["N", 0.6645, 0.171, 0.0148], ["N", 0.8347, 0.5014, 0.0131], ["N", 0.9969, 0.8359, 0.014], ["N", 0.9993, 0.3315, 0.0136], ["Ga", 0.1666, 0.6662, 0.0563], ["Ga", 0.3329, 0.0005, 0.0561], ["Ga", 0.1671, 0.1669, 0.0561], ["Ga", 0.3335, 0.5001, 0.056], ["Ga", 0.501, 0.8341, 0.0563], ["Ga", 0.4996, 0.3339, 0.0553], ["Ga", 0.6664, 0.6665, 0.0559], ["Ga", 0.8339, 0.0007, 0.056], ["Ga", 0.6667, 0.1676, 0.0564], ["Ga", 0.8336, 0.5001, 0.0557], ["Ga", 0.9992, 0.8337, 0.0561], ["Ga", 0.0001, 0.333, 0.0559], ["N", 0.0, 0.5, 0.0699], ["N", 0.1667, 0.8333, 0.0699], ["N", 0.0, 0.0, 0.0699], ["N", 0.1667, 0.3333, 0.0699], ["N", 0.3333, 0.6667, 0.0699], ["N", 0.3333, 0.1667, 0.0699], ["N", 0.5, 0.5, 0.0699], ["N", 0.6667, 0.8333, 0.0699], ["N", 0.5, 0.0, 0.0699], ["N", 0.6667, 0.3333, 0.0699], ["N", 0.8333, 0.6667, 0.0699], ["N", 0.8333, 0.1667, 0.0699], ["Ga", 0.0, 0.5, 0.1122], ["Ga", 0.1667, 0.8333, 0.1122], ["Ga", 0.0, 0.0, 0.1122], ["Ga", 0.1667, 0.3333, 0.1122], ["Ga", 0.3333, 0.6667, 0.1122], ["Ga", 0.3333, 0.1667, 0.1122], ["Ga", 0.5, 0.5, 0.1122], ["Ga", 0.6667, 0.8333, 0.1122], ["Ga", 0.5, 0.0, 0.1122], ["Ga", 0.6667, 0.3333, 0.1122], ["Ga", 0.8333, 0.6667, 0.1122], ["Ga", 0.8333, 0.1667, 0.1122], ["N", 0.1667, 0.6667, 0.126], ["N", 0.3333, 1.0, 0.126], ["N", 0.1667, 0.1667, 0.126], ["N", 0.3333, 0.5, 0.126], ["N", 0.5, 0.8333, 0.126], ["N", 0.5, 0.3333, 0.126], ["N", 0.6667, 0.6667, 0.126], ["N", 0.8333, 1.0, 0.126], ["N", 0.6667, 0.1667, 0.126], ["N", 0.8333, 0.5, 0.126], ["N", 0.0, 0.8333, 0.126], ["N", 1.0, 0.3333, 0.126], ["Ga", 0.1667, 0.6667, 0.1683], ["Ga", 0.3333, 1.0, 0.1683], ["Ga", 0.1667, 0.1667, 0.1683], ["Ga", 0.3333, 0.5, 0.1683], ["Ga", 0.5, 0.8333, 0.1683], ["Ga", 0.5, 0.3333, 0.1683], ["Ga", 0.6667, 0.6667, 0.1683], ["Ga", 0.8333, 1.0, 0.1683], ["Ga", 0.6667, 0.1667, 0.1683], ["Ga", 0.8333, 0.5, 0.1683], ["Ga", 0.0, 0.8333, 0.1683], ["Ga", 1.0, 0.3333, 0.1683], ["N", 0.0, 0.5, 0.1821], ["N", 0.1667, 0.8333, 0.1821], ["N", 0.0, 0.0, 0.1821], ["N", 0.1667, 0.3333, 0.1821], ["N", 0.3333, 0.6667, 0.1821], ["N", 0.3333, 0.1667, 0.1821], ["N", 0.5, 0.5, 0.1821], ["N", 0.6667, 0.8333, 0.1821], ["N", 0.5, 0.0, 0.1821], ["N", 0.6667, 0.3333, 0.1821], ["N", 0.8333, 0.6667, 0.1821], ["N", 0.8333, 0.1667, 0.1821], ["Ga", 0.0, 0.5, 0.2243], ["Ga", 0.1667, 0.8333, 0.2243], ["Ga", 0.0, 0.0, 0.2243], ["Ga", 0.1667, 0.3333, 0.2243], ["Ga", 0.3333, 0.6667, 0.2243], ["Ga", 0.3333, 0.1667, 0.2243], ["Ga", 0.5, 0.5, 0.2243], ["Ga", 0.6667, 0.8333, 0.2243], ["Ga", 0.5, 0.0, 0.2243], ["Ga", 0.6667, 0.3333, 0.2243], ["Ga", 0.8333, 0.6667, 0.2243], ["Ga", 0.8333, 0.1667, 0.2243], ["N", 0.1667, 0.6667, 0.2382], ["N", 0.3333, 1.0, 0.2382], ["N", 0.1667, 0.1667, 0.2382], ["N", 0.3333, 0.5, 0.2382], ["N", 0.5, 0.8333, 0.2382], ["N", 0.5, 0.3333, 0.2382], ["N", 0.6667, 0.6667, 0.2382], ["N", 0.8333, 1.0, 0.2382], ["N", 0.6667, 0.1667, 0.2382], ["N", 0.8333, 0.5, 0.2382], ["N", 0.0, 0.8333, 0.2382], ["N", 1.0, 0.3333, 0.2382], ["H", 0.3333, 1.0, 0.2602], ["H", 0.1667, 0.1667, 0.2602], ["H", 0.3333, 0.5, 0.2602], ["H", 0.5, 0.8333, 0.2602], ["H", 0.6667, 0.6667, 0.2602], ["H", 0.6667, 0.1667, 0.2602], ["H", 0.8333, 0.5, 0.2602], ["H", 0.0, 0.8333, 0.2602], ["H", 1.0, 0.3333, 0.2602], ["Hf", 0.3046, 0.9713, 0.9393], ["Hf", 0.1313, 0.3376, 0.8786], ["O", 0.7264, 0.3203, 0.9001], ["O", 0.9327, 0.2385, 0.8009], ["O", 0.1508, 0.8133, 0.9621], ["O", 0.2491, 0.3259, 0.7018], ["O", 0.7038, 0.8454, 0.7735], ["O", 0.5523, 0.0274, 0.8552], ["O", 0.6579, 0.3397, 0.9589], ["O", 0.9225, 0.2352, 0.8582], ["Hf", 0.6492, 0.178, 0.9359], ["Zn", 0.8478, 0.8534, 0.9431], ["O", 0.5546, 0.7659, 0.9003], ["Zn", 0.9341, 0.0887, 0.828], ["O", 0.5831, 0.4072, 0.7297], ["O", 0.8245, 0.1542, 0.6481], ["Zn", 0.2117, 0.525, 0.9469], ["O", 0.1668, 0.3294, 0.9599], ["O", 0.4983, 0.9978, 0.6472], ["O", 0.0171, 0.4915, 0.9596], ["O", 0.6251, 0.7345, 0.7247], ["Hf", 0.7151, 0.746, 0.8116], ["O", 0.0079, 0.022, 0.9599], ["O", 0.8632, 0.8382, 0.6953], ["O", 0.432, 0.8268, 0.7515], ["O", 0.3232, 0.1587, 0.6467], ["O", 0.5338, 0.3555, 0.8584], ["Zn", 0.8813, 0.2377, 0.7615], ["O", 0.6957, 0.061, 0.9035], ["O", 0.6897, 0.8491, 0.9612], ["O", 0.8339, 0.6686, 0.9594], ["Hf", 0.1834, 0.6584, 0.6719], ["O", 0.0152, 0.5026, 0.6447], ["O", 0.6526, 0.9543, 0.6941], ["Zn", 0.062, 0.938, 0.7786], ["O", 0.5155, 0.1282, 0.7001], ["O", 0.8642, 0.685, 0.6461], ["Hf", 0.1562, 0.1548, 0.9313], ["O", 0.3679, 0.3448, 0.8067], ["O", 0.9684, 0.6355, 0.9022], ["O", 0.0232, 0.2135, 0.9122], ["O", 0.8018, 0.1803, 0.9612], ["Zn", 0.8159, 0.5415, 0.779], ["O", 0.1776, 0.4763, 0.8038], ["O", 0.167, 0.5025, 0.9068], ["O", 0.9857, 0.1457, 0.6919], ["O", 0.6712, 0.84, 0.6444], ["Zn", 0.3625, 0.0252, 0.673], ["O", 0.3576, 0.6882, 0.9618], ["O", 0.1481, 0.2546, 0.8392], ["Hf", 0.9477, 0.5143, 0.7242], ["O", 0.9027, 0.7802, 0.7956], ["O", 0.7698, 0.6404, 0.8447], ["O", 0.9889, 0.6453, 0.6893], ["Hf", 0.7295, 0.1926, 0.8691], ["O", 0.1127, 0.7956, 0.8574], ["Zn", 0.3519, 0.0747, 0.7866], ["Zn", 0.834, 0.5019, 0.662], ["O", 0.7068, 0.1136, 0.7453], ["Zn", 0.7435, 0.8712, 0.8809], ["Hf", 0.3369, 0.2538, 0.8467], ["Hf", 0.7976, 0.7645, 0.7414], ["O", 0.1122, 0.512, 0.8548], ["O", 0.3342, 0.6889, 0.6432], ["Hf", 0.1711, 0.29, 0.7912], ["O", 0.2987, 0.7642, 0.8097], ["O", 0.1438, 0.6025, 0.7446], ["O", 0.7797, 0.9094, 0.8401], ["Hf", 0.1804, 0.1907, 0.6672], ["Zn", 0.2752, 0.8357, 0.7341], ["O", 0.2618, 0.2177, 0.758], ["Zn", 0.1544, 0.6935, 0.7819], ["Zn", 0.9858, 0.3213, 0.666], ["O", 0.1477, 0.3221, 0.6435], ["O", 0.3065, 0.147, 0.9587], ["O", 0.4694, 0.0721, 0.9103], ["Zn", 0.0249, 0.8431, 0.8898], ["O", 0.2917, 0.8094, 0.9134], ["O", 0.0063, 0.9978, 0.6467], ["Hf", 0.8194, 0.9715, 0.6728], ["Hf", 0.6312, 0.254, 0.7312], ["O", 0.21, 0.9, 0.7683], ["O", 0.9762, 0.5754, 0.804], ["Zn", 0.5243, 0.7043, 0.9445], ["Hf", 0.0265, 0.8347, 0.6746], ["Hf", 0.2433, 0.4906, 0.7224], ["O", 0.5032, 0.5252, 0.9591], ["O", 0.3437, 0.7604, 0.8635], ["Hf", 0.4867, 0.9099, 0.8916], ["O", 0.3669, 0.5018, 0.7569], ["O", 0.494, 0.0277, 0.9623], ["Hf", 0.1512, 0.6595, 0.8873], ["O", 0.159, 0.8187, 0.6445], ["O", 0.8919, 0.6489, 0.7413], ["Zn", 0.4934, 0.5675, 0.8892], ["O", 0.0752, 0.2959, 0.7488], ["O", 0.6397, 0.5464, 0.9039], ["O", 0.7942, 0.3759, 0.8442], ["O", 0.9578, 0.9623, 0.7447], ["Zn", 0.987, 0.6437, 0.9447], ["O", 0.5029, 0.6721, 0.8133], ["O", 0.7929, 0.3579, 0.7002], ["O", 0.0581, 0.0856, 0.7981], ["Zn", 0.5023, 0.8259, 0.6653], ["Hf", 0.7181, 0.4796, 0.8728], ["Zn", 0.9775, 0.2949, 0.9441], ["Hf", 0.9709, 0.4062, 0.8237], ["Zn", 0.6534, 0.5037, 0.944], ["O", 0.319, 0.0789, 0.8285], ["Hf", 0.3199, 0.6154, 0.8322], ["O", 0.1538, 0.0359, 0.6963], ["O", 0.5108, 0.221, 0.7693], ["Zn", 0.9647, 0.7169, 0.8296], ["Zn", 0.6551, 0.1748, 0.6674], ["Zn", 0.449, 0.6866, 0.7739], ["O", 0.6537, 0.5661, 0.7813], ["Hf", 0.1052, 0.1425, 0.7285], ["O", 0.6826, 0.338, 0.6451], ["O", 0.1698, 0.9931, 0.9137], ["O", 0.0764, 0.4635, 0.6966], ["O", 0.3381, 0.6568, 0.6976], ["Hf", 0.4782, 0.3915, 0.7646], ["O", 0.3471, 0.4927, 0.8631], ["O", 0.8266, 0.3873, 0.7576], ["O", 0.2543, 0.2517, 0.8904], ["Hf", 0.6216, 0.9097, 0.7372], ["O", 0.2385, 0.846, 0.6945], ["O", 0.8838, 0.8746, 0.9028], ["Zn", 0.3101, 0.9036, 0.8372]]}, "structure_after_r2scan": {"lattice_angstrom": [[9.567, 5.524, 0.0], [-9.567, 5.524, 0.0], [0.0, 0.0, 46.307]], "sites_fractional": [["Ga", 0.0015, 0.501, 0.6059], ["Ga", 0.1664, 0.8315, 0.6066], ["Ga", 0.9993, 0.998, 0.6056], ["Ga", 0.1619, 0.3316, 0.6046], ["Ga", 0.3337, 0.671, 0.6044], ["Ga", 0.3329, 0.1627, 0.6066], ["Ga", 0.5001, 0.4993, 0.599], ["Ga", 0.6661, 0.8342, 0.6056], ["Ga", 0.4989, 0.9973, 0.6074], ["Ga", 0.6699, 0.3333, 0.606], ["Ga", 0.8376, 0.6675, 0.6071], ["Ga", 0.8299, 0.1644, 0.6077], ["N", 0.1657, 0.6666, 0.5911], ["N", 0.3335, 0.9984, 0.5924], ["N", 0.1673, 0.1658, 0.5921], ["N", 0.3322, 0.5, 0.5921], ["N", 0.5018, 0.8345, 0.5912], ["N", 0.4993, 0.3311, 0.5924], ["N", 0.6687, 0.6667, 0.5925], ["N", 0.8344, 0.001, 0.5924], ["N", 0.6653, 0.164, 0.5924], ["N", 0.8346, 0.5014, 0.5919], ["N", 0.0009, 0.8339, 0.5919], ["N", 0.9953, 0.3309, 0.592], ["Ga", 0.1657, 0.6669, 0.5497], ["Ga", 0.3335, 0.9991, 0.5504], ["Ga", 0.1666, 0.1659, 0.5501], ["Ga", 0.3316, 0.5002, 0.5491], ["Ga", 0.5006, 0.8346, 0.5497], ["Ga", 0.5, 0.3309, 0.5494], ["Ga", 0.6694, 0.6688, 0.5495], ["Ga", 0.8341, 0.0013, 0.5502], ["Ga", 0.6666, 0.1656, 0.5505], ["Ga", 0.8339, 0.5005, 0.5502], ["Ga", 0.0006, 0.8335, 0.5501], ["Ga", 0.998, 0.3327, 0.5501], ["N", 0.0, 0.5, 0.536], ["N", 0.1667, 0.8333, 0.536], ["N", 0.0, 0.0, 0.536], ["N", 0.1667, 0.3333, 0.536], ["N", 0.3333, 0.6667, 0.536], ["N", 0.3333, 0.1667, 0.536], ["N", 0.5, 0.5, 0.536], ["N", 0.6667, 0.8333, 0.536], ["N", 0.5, 0.0, 0.536], ["N", 0.6667, 0.3333, 0.536], ["N", 0.8333, 0.6667, 0.536], ["N", 0.8333, 0.1667, 0.536], ["Ga", 0.0, 0.5, 0.4937], ["Ga", 0.1667, 0.8333, 0.4937], ["Ga", 0.0, 0.0, 0.4937], ["Ga", 0.1667, 0.3333, 0.4937], ["Ga", 0.3333, 0.6667, 0.4937], ["Ga", 0.3333, 0.1667, 0.4937], ["Ga", 0.5, 0.5, 0.4937], ["Ga", 0.6667, 0.8333, 0.4937], ["Ga", 0.5, 0.0, 0.4937], ["Ga", 0.6667, 0.3333, 0.4937], ["Ga", 0.8333, 0.6667, 0.4937], ["Ga", 0.8333, 0.1667, 0.4937], ["N", 0.1667, 0.6667, 0.4799], ["N", 0.3333, 1.0, 0.4799], ["N", 0.1667, 0.1667, 0.4799], ["N", 0.3333, 0.5, 0.4799], ["N", 0.5, 0.8333, 0.4799], ["N", 0.5, 0.3333, 0.4799], ["N", 0.6667, 0.6667, 0.4799], ["N", 0.8333, 1.0, 0.4799], ["N", 0.6667, 0.1667, 0.4799], ["N", 0.8333, 0.5, 0.4799], ["N", 0.0, 0.8333, 0.4799], ["N", 1.0, 0.3333, 0.4799], ["Ga", 0.1667, 0.6667, 0.4377], ["Ga", 0.3333, 1.0, 0.4377], ["Ga", 0.1667, 0.1667, 0.4377], ["Ga", 0.3333, 0.5, 0.4377], ["Ga", 0.5, 0.8333, 0.4377], ["Ga", 0.5, 0.3333, 0.4377], ["Ga", 0.6667, 0.6667, 0.4377], ["Ga", 0.8333, 1.0, 0.4377], ["Ga", 0.6667, 0.1667, 0.4377], ["Ga", 0.8333, 0.5, 0.4377], ["Ga", 0.0, 0.8333, 0.4377], ["Ga", 1.0, 0.3333, 0.4377], ["N", 0.0, 0.5, 0.4238], ["N", 0.1667, 0.8333, 0.4238], ["N", 0.0, 0.0, 0.4238], ["N", 0.1667, 0.3333, 0.4238], ["N", 0.3333, 0.6667, 0.4238], ["N", 0.3333, 0.1667, 0.4238], ["N", 0.5, 0.5, 0.4238], ["N", 0.6667, 0.8333, 0.4238], ["N", 0.5, 0.0, 0.4238], ["N", 0.6667, 0.3333, 0.4238], ["N", 0.8333, 0.6667, 0.4238], ["N", 0.8333, 0.1667, 0.4238], ["Ga", 0.0, 0.5, 0.3816], ["Ga", 0.1667, 0.8333, 0.3816], ["Ga", 0.0, 0.0, 0.3816], ["Ga", 0.1667, 0.3333, 0.3816], ["Ga", 0.3333, 0.6667, 0.3816], ["Ga", 0.3333, 0.1667, 0.3816], ["Ga", 0.5, 0.5, 0.3816], ["Ga", 0.6667, 0.8333, 0.3816], ["Ga", 0.5, 0.0, 0.3816], ["Ga", 0.6667, 0.3333, 0.3816], ["Ga", 0.8333, 0.6667, 0.3816], ["Ga", 0.8333, 0.1667, 0.3816], ["N", 0.1667, 0.6667, 0.3677], ["N", 0.3333, 1.0, 0.3677], ["N", 0.1667, 0.1667, 0.3677], ["N", 0.3333, 0.5, 0.3677], ["N", 0.5, 0.8333, 0.3677], ["N", 0.5, 0.3333, 0.3677], ["N", 0.6667, 0.6667, 0.3677], ["N", 0.8333, 1.0, 0.3677], ["N", 0.6667, 0.1667, 0.3677], ["N", 0.8333, 0.5, 0.3677], ["N", 0.0, 0.8333, 0.3677], ["N", 1.0, 0.3333, 0.3677], ["H", 0.3333, 1.0, 0.3457], ["H", 0.1667, 0.1667, 0.3457], ["H", 0.3333, 0.5, 0.3457], ["H", 0.5, 0.8333, 0.3457], ["H", 0.6667, 0.6667, 0.3457], ["H", 0.6667, 0.1667, 0.3457], ["H", 0.8333, 0.5, 0.3457], ["H", 0.0, 0.8333, 0.3457], ["H", 1.0, 0.3333, 0.3457], ["Ga", 0.0025, 0.4969, 0.9998], ["Ga", 0.1621, 0.8287, 0.0015], ["Ga", 0.0028, 0.0045, 0.9997], ["Ga", 0.1694, 0.3324, 0.0003], ["Ga", 0.3384, 0.6722, 0.0012], ["Ga", 0.3325, 0.1664, 0.9988], ["Ga", 0.4984, 0.5036, 0.9989], ["Ga", 0.6722, 0.8369, 0.0004], ["Ga", 0.5001, 0.0016, 0.0017], ["Ga", 0.6658, 0.3342, 0.9994], ["Ga", 0.8325, 0.667, 0.0001], ["Ga", 0.8286, 0.1651, 0.0005], ["N", 0.1668, 0.6645, 0.0144], ["N", 0.3302, 0.999, 0.0138], ["N", 0.1695, 0.1677, 0.0141], ["N", 0.3327, 0.5009, 0.0141], ["N", 0.5054, 0.8381, 0.0145], ["N", 0.4987, 0.3344, 0.0126], ["N", 0.667, 0.6666, 0.0142], ["N", 0.8369, 0.0043, 0.0141], ["N", 0.6658, 0.1697, 0.0146], ["N", 0.8352, 0.4997, 0.013], ["N", 0.9978, 0.8346, 0.0139], ["N", 0.9998, 0.33, 0.0135], ["Ga", 0.1666, 0.6661, 0.0562], ["Ga", 0.3328, 0.0003, 0.056], ["Ga", 0.1672, 0.1668, 0.0559], ["Ga", 0.3335, 0.4999, 0.056], ["Ga", 0.5011, 0.834, 0.0563], ["Ga", 0.4996, 0.3335, 0.0552], ["Ga", 0.6666, 0.6664, 0.0559], ["Ga", 0.834, 0.0007, 0.056], ["Ga", 0.6668, 0.1675, 0.0563], ["Ga", 0.8336, 0.5, 0.0556], ["Ga", 0.9993, 0.8336, 0.0559], ["Ga", 0.0002, 0.3328, 0.0558], ["N", 0.0, 0.5, 0.0699], ["N", 0.1667, 0.8333, 0.0699], ["N", 0.0, 0.0, 0.0699], ["N", 0.1667, 0.3333, 0.0699], ["N", 0.3333, 0.6667, 0.0699], ["N", 0.3333, 0.1667, 0.0699], ["N", 0.5, 0.5, 0.0699], ["N", 0.6667, 0.8333, 0.0699], ["N", 0.5, 0.0, 0.0699], ["N", 0.6667, 0.3333, 0.0699], ["N", 0.8333, 0.6667, 0.0699], ["N", 0.8333, 0.1667, 0.0699], ["Ga", 0.0, 0.5, 0.1122], ["Ga", 0.1667, 0.8333, 0.1122], ["Ga", 0.0, 0.0, 0.1122], ["Ga", 0.1667, 0.3333, 0.1122], ["Ga", 0.3333, 0.6667, 0.1122], ["Ga", 0.3333, 0.1667, 0.1122], ["Ga", 0.5, 0.5, 0.1122], ["Ga", 0.6667, 0.8333, 0.1122], ["Ga", 0.5, 0.0, 0.1122], ["Ga", 0.6667, 0.3333, 0.1122], ["Ga", 0.8333, 0.6667, 0.1122], ["Ga", 0.8333, 0.1667, 0.1122], ["N", 0.1667, 0.6667, 0.126], ["N", 0.3333, 1.0, 0.126], ["N", 0.1667, 0.1667, 0.126], ["N", 0.3333, 0.5, 0.126], ["N", 0.5, 0.8333, 0.126], ["N", 0.5, 0.3333, 0.126], ["N", 0.6667, 0.6667, 0.126], ["N", 0.8333, 1.0, 0.126], ["N", 0.6667, 0.1667, 0.126], ["N", 0.8333, 0.5, 0.126], ["N", 0.0, 0.8333, 0.126], ["N", 1.0, 0.3333, 0.126], ["Ga", 0.1667, 0.6667, 0.1683], ["Ga", 0.3333, 1.0, 0.1683], ["Ga", 0.1667, 0.1667, 0.1683], ["Ga", 0.3333, 0.5, 0.1683], ["Ga", 0.5, 0.8333, 0.1683], ["Ga", 0.5, 0.3333, 0.1683], ["Ga", 0.6667, 0.6667, 0.1683], ["Ga", 0.8333, 1.0, 0.1683], ["Ga", 0.6667, 0.1667, 0.1683], ["Ga", 0.8333, 0.5, 0.1683], ["Ga", 0.0, 0.8333, 0.1683], ["Ga", 1.0, 0.3333, 0.1683], ["N", 0.0, 0.5, 0.1821], ["N", 0.1667, 0.8333, 0.1821], ["N", 0.0, 0.0, 0.1821], ["N", 0.1667, 0.3333, 0.1821], ["N", 0.3333, 0.6667, 0.1821], ["N", 0.3333, 0.1667, 0.1821], ["N", 0.5, 0.5, 0.1821], ["N", 0.6667, 0.8333, 0.1821], ["N", 0.5, 0.0, 0.1821], ["N", 0.6667, 0.3333, 0.1821], ["N", 0.8333, 0.6667, 0.1821], ["N", 0.8333, 0.1667, 0.1821], ["Ga", 0.0, 0.5, 0.2243], ["Ga", 0.1667, 0.8333, 0.2243], ["Ga", 0.0, 0.0, 0.2243], ["Ga", 0.1667, 0.3333, 0.2243], ["Ga", 0.3333, 0.6667, 0.2243], ["Ga", 0.3333, 0.1667, 0.2243], ["Ga", 0.5, 0.5, 0.2243], ["Ga", 0.6667, 0.8333, 0.2243], ["Ga", 0.5, 0.0, 0.2243], ["Ga", 0.6667, 0.3333, 0.2243], ["Ga", 0.8333, 0.6667, 0.2243], ["Ga", 0.8333, 0.1667, 0.2243], ["N", 0.1667, 0.6667, 0.2382], ["N", 0.3333, 1.0, 0.2382], ["N", 0.1667, 0.1667, 0.2382], ["N", 0.3333, 0.5, 0.2382], ["N", 0.5, 0.8333, 0.2382], ["N", 0.5, 0.3333, 0.2382], ["N", 0.6667, 0.6667, 0.2382], ["N", 0.8333, 1.0, 0.2382], ["N", 0.6667, 0.1667, 0.2382], ["N", 0.8333, 0.5, 0.2382], ["N", 0.0, 0.8333, 0.2382], ["N", 1.0, 0.3333, 0.2382], ["H", 0.3333, 1.0, 0.2602], ["H", 0.1667, 0.1667, 0.2602], ["H", 0.3333, 0.5, 0.2602], ["H", 0.5, 0.8333, 0.2602], ["H", 0.6667, 0.6667, 0.2602], ["H", 0.6667, 0.1667, 0.2602], ["H", 0.8333, 0.5, 0.2602], ["H", 0.0, 0.8333, 0.2602], ["H", 1.0, 0.3333, 0.2602], ["Hf", 0.3061, 0.9678, 0.9389], ["Hf", 0.1311, 0.3346, 0.8785], ["O", 0.7271, 0.3119, 0.8995], ["O", 0.9349, 0.2366, 0.8007], ["O", 0.1519, 0.8105, 0.9618], ["O", 0.2499, 0.3152, 0.7018], ["O", 0.7239, 0.8638, 0.7768], ["O", 0.5391, 0.0192, 0.8546], ["O", 0.6588, 0.3347, 0.9587], ["O", 0.919, 0.2333, 0.8583], ["Hf", 0.652, 0.1756, 0.9358], ["Zn", 0.8508, 0.8452, 0.9436], ["O", 0.556, 0.7636, 0.9022], ["Zn", 0.9411, 0.09, 0.8275], ["O", 0.5849, 0.4092, 0.729], ["O", 0.8231, 0.1554, 0.6487], ["Zn", 0.2164, 0.5228, 0.9465], ["O", 0.1676, 0.3267, 0.9597], ["O", 0.4993, 0.9956, 0.6471], ["O", 0.0187, 0.4885, 0.9595], ["O", 0.6151, 0.7224, 0.7326], ["Hf", 0.724, 0.7577, 0.8151], ["O", 0.0094, 0.0179, 0.9599], ["O", 0.8506, 0.8319, 0.6951], ["O", 0.442, 0.8254, 0.7545], ["O", 0.3211, 0.1567, 0.6465], ["O", 0.5406, 0.3556, 0.8587], ["Zn", 0.8869, 0.2404, 0.7612], ["O", 0.6993, 0.0509, 0.9006], ["O", 0.693, 0.8449, 0.9614], ["O", 0.8352, 0.6625, 0.9596], ["Hf", 0.1913, 0.6607, 0.6733], ["O", 0.0144, 0.5035, 0.6456], ["O", 0.6491, 0.9402, 0.6971], ["Zn", 0.0692, 0.9356, 0.7791], ["O", 0.5221, 0.1361, 0.6989], ["O", 0.8588, 0.6755, 0.6462], ["Hf", 0.1565, 0.1504, 0.9308], ["O", 0.3739, 0.348, 0.8066], ["O", 0.966, 0.6275, 0.9012], ["O", 0.0219, 0.2079, 0.9119], ["O", 0.8036, 0.176, 0.9606], ["Zn", 0.8207, 0.5397, 0.7804], ["O", 0.1796, 0.475, 0.8031], ["O", 0.1664, 0.498, 0.9067], ["O", 0.9859, 0.1397, 0.6925], ["O", 0.6686, 0.841, 0.6447], ["Zn", 0.3603, 0.0219, 0.6734], ["O", 0.3597, 0.6859, 0.962], ["O", 0.1497, 0.2557, 0.8388], ["Hf", 0.9575, 0.5216, 0.7254], ["O", 0.9033, 0.7802, 0.7958], ["O", 0.7766, 0.6417, 0.8449], ["O", 0.0065, 0.6593, 0.6912], ["Hf", 0.7226, 0.1885, 0.867], ["O", 0.1199, 0.7964, 0.8577], ["Zn", 0.3515, 0.082, 0.7855], ["Zn", 0.8338, 0.4957, 0.6636], ["O", 0.7107, 0.1205, 0.7446], ["Zn", 0.7645, 0.918, 0.8862], ["Hf", 0.3435, 0.2607, 0.8469], ["Hf", 0.7964, 0.7565, 0.7469], ["O", 0.1154, 0.5066, 0.8545], ["O", 0.3343, 0.6904, 0.6431], ["Hf", 0.1771, 0.2909, 0.7907], ["O", 0.2995, 0.7644, 0.8123], ["O", 0.1529, 0.6026, 0.7447], ["O", 0.7876, 0.9173, 0.8429], ["Hf", 0.1767, 0.1842, 0.6672], ["Zn", 0.2899, 0.8373, 0.7356], ["O", 0.2678, 0.2064, 0.7582], ["Zn", 0.1664, 0.6916, 0.7824], ["Zn", 0.9864, 0.3213, 0.6665], ["O", 0.1457, 0.3176, 0.6438], ["O", 0.3075, 0.144, 0.9585], ["O", 0.4746, 0.0657, 0.9104], ["Zn", 0.0252, 0.8402, 0.8891], ["O", 0.2894, 0.8053, 0.9129], ["O", 0.9992, 0.9935, 0.6465], ["Hf", 0.8138, 0.9698, 0.674], ["Hf", 0.6374, 0.2599, 0.7301], ["O", 0.2177, 0.8987, 0.7686], ["O", 0.9822, 0.5754, 0.8043], ["Zn", 0.5269, 0.701, 0.9445], ["Hf", 0.0091, 0.8271, 0.6738], ["Hf", 0.2445, 0.4805, 0.7219], ["O", 0.5039, 0.5213, 0.9595], ["O", 0.348, 0.745, 0.8646], ["Hf", 0.4828, 0.8982, 0.8913], ["O", 0.3589, 0.4823, 0.7573], ["O", 0.4958, 0.0259, 0.9623], ["Hf", 0.1522, 0.6553, 0.8862], ["O", 0.1602, 0.8248, 0.6462], ["O", 0.8983, 0.6507, 0.7427], ["Zn", 0.5013, 0.5736, 0.8884], ["O", 0.0778, 0.2866, 0.7484], ["O", 0.6415, 0.5413, 0.904], ["O", 0.7948, 0.3741, 0.8436], ["O", 0.9636, 0.9525, 0.7446], ["Zn", 0.9879, 0.6388, 0.9438], ["O", 0.5121, 0.674, 0.8124], ["O", 0.8006, 0.3728, 0.6999], ["O", 0.0638, 0.0858, 0.7974], ["Zn", 0.4991, 0.8211, 0.6675], ["Hf", 0.7259, 0.4815, 0.8733], ["Zn", 0.9801, 0.2949, 0.9434], ["Hf", 0.9738, 0.4038, 0.8235], ["Zn", 0.6527, 0.4995, 0.9438], ["O", 0.3224, 0.0857, 0.828], ["Hf", 0.3265, 0.6135, 0.8309], ["O", 0.152, 0.0241, 0.6953], ["O", 0.5214, 0.2243, 0.7692], ["Zn", 0.9734, 0.718, 0.8295], ["Zn", 0.651, 0.1723, 0.6658], ["Zn", 0.4785, 0.6729, 0.77], ["O", 0.6614, 0.5731, 0.7799], ["Hf", 0.109, 0.1331, 0.729], ["O", 0.6811, 0.3372, 0.6447], ["O", 0.173, 0.9909, 0.9132], ["O", 0.0786, 0.4612, 0.6973], ["O", 0.3453, 0.6416, 0.6966], ["Hf", 0.4849, 0.389, 0.7648], ["O", 0.3535, 0.4879, 0.8621], ["O", 0.833, 0.3901, 0.7574], ["O", 0.255, 0.2501, 0.8904], ["Hf", 0.631, 0.9157, 0.7411], ["O", 0.2801, 0.8456, 0.6953], ["O", 0.8875, 0.8736, 0.9034], ["Zn", 0.3282, 0.9175, 0.8367]]}, "definitions": "The barrier for holes is the channel's valence edge less the insulator's, and that for electrons is the insulator's conduction edge less the channel's. By our own rule, the glass's valence edge passes over one filled level for every 20 anions, which in oxides usually puts it 0.2 to 0.7 eV under the highest, and with nitrogen can put it further. Its conduction edge passes over up to as many empty levels that are spread over fewer than ten atoms.", "run_times": ["r²SCAN and HSE06 on the channel's crystal (4 atoms): 11 s on 16 vCPUs (Intel Xeon).", "melt, quench and vibrations of the glass with PET-MAD, 6 runs (115 atoms): 2,592 to 3,859 s each on 4 vCPUs (AMD EPYC).", "r²SCAN relaxation of the glass in the DFT code, 6 runs (115 atoms): 152 to 586 s each on 16 vCPUs (AMD EPYC, Intel Xeon).", "levels of the glass in the DFT code, once with HSE06 and twice with dielectric-dependent PBE0, 6 runs (115 atoms): 566 to 1,072 s each on 16 vCPUs (AMD EPYC, Intel Xeon).", "melt and quench of the insulator on the channel with PET-MAD, 10 runs (297 atoms): 714 to 2,907 s each on 16 vCPUs (AMD EPYC, Intel Xeon).", "r²SCAN relaxation of the stack in the DFT code, 10 runs (387 atoms): 479 to 3,977 s each on 16 vCPUs (AMD EPYC, Intel Xeon)."]}